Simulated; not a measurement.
{"formula": "MgIn2Ga4", "space_group": "Cmmm", "property": "electric field gradients and quadrupole couplings", "method": {"name": "r²SCAN", "program": "dft", "known_error": "In our tests on 74 crystals, 83 quadrupole couplings of various elements lay typically 10% from the measured ones, and within 25% four times in five, though small ones can be far off."}, "notes": ["The gradients are for atoms at rest. Vzz is the tensor's principal value of largest size. A coupling is the size of eQVzz/h, for the isotope's tabulated quadrupole moment Q (Stone, IAEA, INDC(NDS)-0833, 2021). A site's number counts its element's sites in the structure's order.", "Spin–orbit coupling is left out, which can move the gradients at and beside In. In our tests it moved some heavy elements' by next to nothing, and Bi's in Bi₂Se₃ by over half."], "caution": "Some of these results are doubtful; see the notes after them.", "values": {"sites": {"Mg": {"Vzz_1e21_V_per_m2": 0.34, "asymmetry": 0.65, "isotope": "25Mg", "quadrupole_coupling_size_MHz": 1.61, "highest_NQR_line_MHz": 0.453}, "In": {"Vzz_1e21_V_per_m2": 3.32, "asymmetry": 0.24, "isotope": "115In", "quadrupole_coupling_size_MHz": 62.0, "highest_NQR_line_MHz": 10.3}, "Ga1": {"Vzz_1e21_V_per_m2": 2.51, "asymmetry": 0.25, "Vzz_axis": "along c (towards a neighbouring Ga)", "isotope": "69Ga", "quadrupole_coupling_size_MHz": 10.4, "highest_NQR_line_MHz": 5.23}, "Ga2": {"Vzz_1e21_V_per_m2": -2.35, "asymmetry": 0.59, "Vzz_axis": "along a", "isotope": "69Ga", "quadrupole_coupling_size_MHz": 9.72, "highest_NQR_line_MHz": 5.14}}}, "structure": {"cell": {"a": 3.932, "b": 23.292, "c": 3.134}, "sites": [["Mg", "2a", 0, 0, 0], ["In", "4j", 0, 0.3018, 0.5], ["Ga", "4i", 0, 0.1235, 0], ["Ga", "4j", 0, 0.4349, 0.5]], "relaxed_in": "r²SCAN", "starting_structure": "a calculated one from the Alexandria database"}, "ground_state": {"method": "r²SCAN", "program": "dft", "energy_above_hull_meV_per_atom": 86, "magnetic_order": "none"}, "notes_on_the_results": {"notes": ["By Löwdin's projections, Ga1's p orbital along the axis of Vzz holds 0.59 electrons, and the two across it 0.67 each on average; Ga2's p orbital along the axis of Vzz holds 0.82 electrons, and the two across it 0.72 each on average. These counts move charge from anions to cations, so they compare only between sites with like neighbours, and to about 0.03 electron. In our tests an imbalance of under 0.2 electron followed the gradient poorly.", "At Mg and In, a coarser mesh of k-points may change the gradient by up to a quarter, or by 0.04 × 10²¹ V/m² where it is small."]}, "run_times": {"this_property": ["r²SCAN single point with electric field gradients, 2 runs (7 atoms): 14 s (1,280 k-points) and 16 s (3,024 k-points) on 16 vCPUs (AMD EPYC).", "r²SCAN single point (7 atoms, 720 k-points): 28 s on 4 vCPUs (AMD EPYC).", "Together these used 9.9 vCPU-minutes."]}}